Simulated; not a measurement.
{"formula": "Ca4Pt2N", "space_group": "I4/mmm", "property": "plasma frequency and Fermi velocity", "method": {"name": "r²SCAN", "program": "The DFT code and BoltzTraP2 26.3.1", "known_error": "In our tests on 28 metals, its plasma frequencies missed the measured ones by 13% in the median and were mostly too high, most of all in the magnets Fe and FeSn, at 1.7 and 2.6 times the measured."}, "notes": ["BoltzTraP2 interpolated the bands from 338 irreducible k-points. The sums over the Fermi surface are at 300 K, without spin–orbit coupling. The plasma frequency is Drude's, unscreened. All electrons are taken to have one mean free path λ, which isn't calculated. Correlations that make electrons heavier are left out."], "structure": {"cell": {"a": 4.666, "c": 14.597}, "sites": [["Ca", "4c", 0, 0.5, 0], ["Ca", "4e", 0, 0, 0.167], ["Pt", "4e", 0, 0, 0.3635], ["N", "2a", 0, 0, 0]], "relaxed_in": "r²SCAN", "starting_structure": "a calculated one from the Alexandria database"}, "values": {"plasma_frequency_eV": 2.84, "rms_fermi_velocity_1e5_m_per_s": 4.1, "resistivity_times_mean_free_path_1e-16_ohm_m2": 29.3, "lowest_plasma_frequency_eV": 1.93, "highest_plasma_frequency_eV": 3.2, "resistivity_times_mean_free_path_along_best_axis_1e-16_ohm_m2": 24.0, "resistivity_times_mean_free_path_along_worst_axis_1e-16_ohm_m2": 52.3}, "ground_state": {"method": "r²SCAN", "program": "dft", "energy_above_hull_meV_per_atom": 109, "magnetic_order": "none"}, "notes_on_the_results": {"notes": ["The plasma frequency is 3.20 eV in the ab plane and 1.93 along c, with a root mean square of 2.84. On their own k-mesh, these sums have 0.42 states per eV and atom at the Fermi level.", "The resistivity times λ is 24.0 × 10⁻¹⁶ Ω m² in the ab plane and 52.3 along c, with a harmonic mean of 29.3."]}, "run_times": {"this_property": ["r²SCAN single point with band energies, 2 runs (7 atoms, 288 k-points): 12 s (bands at 60 k-points) and 15 s (bands at 153 k-points) on 4 vCPUs.", "r²SCAN single point with band energies, 3 runs (7 atoms, 288 k-points): from 7 s to 7 s (both of those: bands at 320 k-points) on 16 vCPUs (AMD EPYC), summing to 21 s.", "BoltzTraP2, band interpolation and Boltzmann transport, 3 runs (7 atoms, 2 bands): from 4 s (338 irreducible k-points) to 6 s (153 irreducible k-points) on 4 vCPUs, summing to 16 s.", "Together these used 8.5 vCPU-minutes."]}}